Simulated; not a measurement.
{"series": "The resistance of the Σ41 (443)[1-10] symmetric tilt boundary in cubic conductors", "what_changes": "the conductor, and with it any crystal structure and the boundary's lowest form, such as which element lies on its plane", "about": "These values are gathered from the members' own records, and the series may have further members that aren't given here. A pair of members is compared in the methods that have both. The methods disagree on it if two put it in opposite orders, each by more than any stated margin, and it's otherwise too close to tell if one is within that margin. Signs are counted likewise. A percentage is null where the mean size is within the margin. Agreement between methods doesn't show that they're right.", "quantities": [{"quantity": "the specific resistance at 300 K, in fΩ m²", "methods_and_checks": [{"for": ["Cu (fcc)", "Al (fcc)", "Mo (bcc)"], "about": "Landauer transmission from plane-wave DFT, in r²SCAN, PBEsol and LAK (the meta-GGA of Lebeda, Aschebrock and Kümmel), across one flat, ordered boundary that r²SCAN relaxed from potentials' proposals. The resistance leaves out the perfect crystals' ballistic one. This method missed its lab check. As a share of what measured polycrystals show for each boundary crossed, which is itself uncertain by up to twofold, the median resistance of clean coincidence boundaries was about 90% in Al, 20% in Cu and 20% in Ni. Against less certain measurements it was about 50% in Au and 80% in Mo. Aluminium's coherent twin resisted 9 times as much as in its one measurement, in each of two programs. Earlier studies by this method missed too, as real boundaries in bulk metals resisted more than the calculated ones."}, {"for": ["CoAl (CsCl type)"], "about": "The resistance leaves out the perfect crystals' ballistic one. We found no usable measurement of the resistance of a boundary or fault in such a compound. On elemental metals' clean boundaries this method missed its lab check, as in earlier studies, since real polycrystals resisted up to several times as much."}, {"for": ["Ir (fcc)", "Ta (bcc)", "W (bcc)"], "about": "Landauer transmission from plane-wave DFT, in r²SCAN, PBEsol, LAK (the meta-GGA of Lebeda, Aschebrock and Kümmel) and PBEsol+SOC (with spin–orbit coupling), across one flat, ordered boundary that r²SCAN relaxed from potentials' proposals. The resistance leaves out the perfect crystals' ballistic one. This method missed its lab check. As a share of what measured polycrystals show for each boundary crossed, which is itself uncertain by up to twofold, the median resistance of clean coincidence boundaries was about 90% in Al, 20% in Cu and 20% in Ni. Against less certain measurements it was about 50% in Au and 80% in Mo. Aluminium's coherent twin resisted 9 times as much as in its one measurement, in each of two programs. Earlier studies by this method missed too, as real boundaries in bulk metals resisted more than the calculated ones."}, {"for": ["IrAl (CsCl type)"], "about": "Landauer transmission from plane-wave DFT, in r²SCAN, PBEsol, LAK (the meta-GGA of Lebeda, Aschebrock and Kümmel) and PBEsol+SOC (with spin–orbit coupling), across one flat, ordered boundary that r²SCAN relaxed from potentials' proposals. The resistance leaves out the perfect crystals' ballistic one. We found no usable measurement of the resistance of a boundary or fault in such a compound. On elemental metals' clean boundaries this method missed its lab check, as in earlier studies, since real polycrystals resisted up to several times as much."}, {"for": ["NiAl (CsCl type)", "RhAl (CsCl type)", "RuAl (CsCl type)"], "about": "Landauer transmission from plane-wave DFT, in r²SCAN, PBEsol and LAK (the meta-GGA of Lebeda, Aschebrock and Kümmel), across one flat, ordered boundary that r²SCAN relaxed from potentials' proposals. The resistance leaves out the perfect crystals' ballistic one. We found no usable measurement of the resistance of a boundary or fault in such a compound. On elemental metals' clean boundaries this method missed its lab check, as in earlier studies, since real polycrystals resisted up to several times as much."}], "members": [{"member": "Cu (fcc)", "note": "Few or none of the search's random starts led straight to this form, so a lower one may well exist. The bicrystal in which it was searched was distorted even in its grains' middles, so thicker grains may have another form. An atom moved by 0.3 Å in the last relaxation, so this form differs from the bicrystal's.", "r²SCAN": 0.14, "PBEsol": 0.14, "LAK": 0.143}, {"member": "Al (fcc)", "r²SCAN": 0.331, "PBEsol": 0.28, "LAK": 0.344}, {"member": "CoAl (CsCl type)"}, {"member": "Ir (fcc)", "note": "Few or none of the search's random starts led straight to this form, so a lower one may well exist.", "r²SCAN": 0.51, "PBEsol": 0.505, "LAK": 0.528, "PBEsol+SOC": 0.56}, {"member": "IrAl (CsCl type)", "note": "The bicrystal in which it was searched was distorted even in its grains' middles, so thicker grains may have another form. In r²SCAN, PBEsol, LAK and PBEsol+SOC: a crystal's potential in the slab strays from its bulk's by over 0.15 eV somewhere, so the slab may be too short. In the transmission's longer slab r²SCAN leaves a force of 0.20 eV/Å on a relaxed atom.", "r²SCAN": 8.42, "PBEsol": 7.69, "LAK": 10.3, "PBEsol+SOC": 9.13}, {"member": "Mo (bcc)", "note": "In the transmission's longer slab r²SCAN leaves a force of 0.14 eV/Å on a relaxed atom.", "r²SCAN": 0.903, "PBEsol": 0.859, "LAK": 0.962}, {"member": "NiAl (CsCl type)", "r²SCAN": 0.756, "PBEsol": 0.735, "LAK": 0.785}, {"member": "RhAl (CsCl type)", "note": "Few or none of the search's random starts led straight to this form, so a lower one may well exist. In LAK: a crystal's potential in the slab strays from its bulk's by over 0.15 eV somewhere, so the slab may be too short.", "r²SCAN": 3.9, "PBEsol": 3.73, "LAK": 4.17}, {"member": "RuAl (CsCl type)", "r²SCAN": 1.34, "PBEsol": 1.25, "LAK": 1.44}, {"member": "Ta (bcc)", "note": "In the transmission's longer slab r²SCAN leaves a force of 0.13 eV/Å on a relaxed atom.", "r²SCAN": 0.673, "PBEsol": 0.624, "LAK": 0.746, "PBEsol+SOC": 0.635}, {"member": "W (bcc)", "note": "In the transmission's longer slab r²SCAN leaves a force of 0.12 eV/Å on a relaxed atom.", "r²SCAN": 1.73, "PBEsol": 1.52, "LAK": 2.25, "PBEsol+SOC": 1.78}]}]}